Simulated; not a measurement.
{"formula": "C18H12Br2F4N2", "space_group": "P-1", "property": "Bader charges", "method": {"name": "r²SCAN+rVV10, with Bader's analysis of the density", "program": "our DFT code", "known_error": "In our tests on over 100 crystals, our DFT code's and VASP's mean charges of an element differed by 0.01 e in the median, and by about 0.3 e at most, in perchlorates, where our DFT code's match a calculation with all the electrons."}, "notes": ["Sites are numbered by element in the order of the structure's list, and are given only where an element's atoms differ by 0.05 e or more.", "A Bader charge is not an oxidation state: in a salt it's usually smaller, and in an alloy it also counts how the atoms share the space.", "Our own script averages the atoms' charges, and gives any maximum of the density on a bond between two like atoms of a non-metal or metalloid to those atoms.", "The remaining notes are on the crystal's structure and ground state.", "In a crystal of molecules, the gap in r²SCAN+rVV10 was typically 35 to 45% narrower than by G₀W₀ in our tests."], "values": {"mean_charges_e": {"C": 0.25, "H": 0.05, "N": -1.29, "Br": 0.06, "F": -0.68}, "charges_of_unlike_sites_e": {"C1": 0.64, "C2": 0.62, "C3": 0.0, "C4": -0.02, "C5": -0.01, "C6": -0.04, "C7": -0.04, "C8": 0.57, "C9": 0.53, "H1": 0.05, "H2": 0.04, "H3": 0.03, "H4": 0.07, "H5": 0.09, "H6": 0.04}, "mean_basin_volumes_Å3": {"C": 9.3, "H": 6.9, "N": 14.4, "Br": 32.4, "F": 15.5}}, "structure": {"cell": {"a": 6.756, "b": 7.284, "c": 9.07, "alpha": 82.94, "beta": 84.81, "gamma": 76.29}, "sites": [["C", "2i", 0.0206, 0.3434, 0.105], ["C", "2i", 0.0814, 0.4787, 0.8571], ["C", "2i", 0.1036, 0.3198, 0.9609], ["C", "2i", 0.1939, 0.7609, 0.3948], ["C", "2i", 0.3102, 0.6005, 0.3105], ["C", "2i", 0.3655, 0.4144, 0.3768], ["C", "2i", 0.366, 0.6332, 0.1596], ["C", "2i", 0.474, 0.2739, 0.2907], ["C", "2i", 0.4718, 0.4836, 0.0807], ["H", "2i", 0.0414, 0.8154, 0.3539], ["H", "2i", 0.1781, 0.7173, 0.5137], ["H", "2i", 0.2693, 0.8798, 0.3771], ["H", "2i", 0.3272, 0.3787, 0.4937], ["H", "2i", 0.3268, 0.775, 0.1025], ["H", "2i", 0.5211, 0.1281, 0.3409], ["N", "2i", 0.4728, 0.6954, 0.8534], ["Br", "2i", 0.2456, 0.0799, 0.9106], ["F", "2i", 0.0392, 0.1961, 0.2097], ["F", "2i", 0.1582, 0.4623, 0.7172]], "relaxed_in": "r²SCAN+rVV10", "starting_structure": "a measured one from the Crystallography Open Database"}, "ground_state": {"method": "r²SCAN+rVV10", "program": "our DFT code", "energy_above_hull_meV_per_atom": 342, "magnetic_order": "none"}, "notes_on_the_results": {"notes": ["The basins leave out 5% of the cell, where the density is under 0.001 electrons per bohr³."]}, "run_times": {"this_property": ["Our DFT code, r²SCAN+rVV10 single point with Bader charges (38 atoms, 90 k-points): 23 s on 16 vCPUs (AMD EPYC)."]}}